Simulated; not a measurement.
{"formula": "CuAuIn2S4", "space_group": "Fmm2", "property": "Raman spectrum", "method": {"name": "harmonic modes at Γ, from force constants, Born charges and Raman tensors by perturbation theory in r²SCAN, with Placzek's formula for a powder's areas at 532 nm and 300 K, off resonance", "program": "The DFT code, with our own scripts for the modes, their symmetries and their areas", "known_error": "In our tests on 40 insulators, half of 110 measured Raman lines were met within 1.4%, and nine in ten within 7%; the line of largest area was the one that is measured strongest in 8 of 10 crystals (whose spectra we took from memory), and no efficiency was set against a measured one."}, "notes": ["Strongest means of largest area. Widths aren't calculated, and a narrow line may stand taller.", "Only a few kinds of bond are examined in naming a mode's motion, so it may also stretch others.", "Polar modes are given at their transverse frequencies, with only the Raman area that is scattered within about 15 cm⁻¹ of those. Their longitudinal and oblique waves scatter at other frequencies, and are left out of the lines, the total and the shares.", "Copper's filled 3d levels lie too high in r²SCAN, which often makes the gap far too narrow, so the electrons' response may be several times too large.", "Stability away from Γ wasn't calculated.", "The values leave out spin–orbit coupling.", "The remaining notes are on the crystal's structure and ground state.", "r²SCAN puts Cu's and Ag's filled d levels too high, so such a compound's gap is typically 0.6 to 1.1 eV too narrow, and can close."], "caution": "Some of these results are doubtful; see the notes after them.", "structure": {"cell": {"a": 7.994, "b": 7.987, "c": 11.441}, "sites": [["Cu", "4a", 0, 0, 0], ["Au", "4a", 0, 0, 0.4008], ["In", "8b", 0.25, 0.25, 0.2263], ["S", "8c", 0, 0.2469, 0.0972], ["S", "8d", 0.2151, 0, 0.8612]], "relaxed_in": "r²SCAN", "starting_structure": "a calculated one from the Alexandria database"}, "values": {"lines_allowed_by_symmetry": 21, "strongest_line_cm-1": 55, "strongest_line_percent_of_area": 20, "strongest_line_efficiency_1e-9_per_cm_per_sr": 5400, "total_efficiency_1e-9_per_cm_per_sr": 27000, "lines": [{"frequency_cm-1": 46, "symmetry": "B1", "area_percent_of_strongest": null, "kinetic_energy_and_motion": "In 43%, Au 37%, S 17%"}, {"frequency_cm-1": 55, "symmetry": "A1", "area_percent_of_strongest": 100, "kinetic_energy_and_motion": "Au 61%, Cu 23%"}, {"frequency_cm-1": 56, "symmetry": "B2", "area_percent_of_strongest": 20, "kinetic_energy_and_motion": "Au 66%, In 24%"}, {"frequency_cm-1": 70, "symmetry": "A2", "area_percent_of_strongest": "<1", "kinetic_energy_and_motion": "In 88%"}, {"frequency_cm-1": 73, "symmetry": "B2", "area_percent_of_strongest": 25, "kinetic_energy_and_motion": "Cu 47%, S 27%, In 26%"}, {"frequency_cm-1": 80, "symmetry": "B1", "area_percent_of_strongest": 20, "kinetic_energy_and_motion": "Cu 62%, In 24%"}, {"frequency_cm-1": 105, "symmetry": "B2", "area_percent_of_strongest": 28, "kinetic_energy_and_motion": "In 72%, S 26%"}, {"frequency_cm-1": 113, "symmetry": "A1", "area_percent_of_strongest": 22, "kinetic_energy_and_motion": "Cu 56%, S 19%, In 18%"}, {"frequency_cm-1": 123, "symmetry": "B1", "area_percent_of_strongest": 24, "kinetic_energy_and_motion": "In 65%, Cu 24%"}, {"frequency_cm-1": 221, "symmetry": "B2", "area_percent_of_strongest": 47, "kinetic_energy_and_motion": "S 52%, Cu 33%, In 16%; stretches Cu–S"}, {"frequency_cm-1": 229, "symmetry": "A1", "area_percent_of_strongest": 29, "kinetic_energy_and_motion": "S 81%"}, {"frequency_cm-1": 263, "symmetry": "B2", "area_percent_of_strongest": "<1", "kinetic_energy_and_motion": "S 84%, In 15%"}, {"frequency_cm-1": 273, "symmetry": "A1", "area_percent_of_strongest": 3, "kinetic_energy_and_motion": "S 77%, In 21%"}, {"frequency_cm-1": 273, "symmetry": "B1", "area_percent_of_strongest": 8, "kinetic_energy_and_motion": "S 85%"}, {"frequency_cm-1": 281, "symmetry": "A2", "area_percent_of_strongest": "<1", "kinetic_energy_and_motion": "S 97%"}, {"frequency_cm-1": 286, "symmetry": "B1", "area_percent_of_strongest": 11, "kinetic_energy_and_motion": "S 80%, In 15%"}, {"frequency_cm-1": 300, "symmetry": "A1", "area_percent_of_strongest": 97, "kinetic_energy_and_motion": "S 98%"}, {"frequency_cm-1": 305, "symmetry": "B2", "area_percent_of_strongest": 19, "kinetic_energy_and_motion": "S 84%; stretches Cu–S"}, {"frequency_cm-1": 320, "symmetry": "A2", "area_percent_of_strongest": "<1", "kinetic_energy_and_motion": "S 91%"}, {"frequency_cm-1": 326, "symmetry": "B1", "area_percent_of_strongest": 17, "kinetic_energy_and_motion": "S 84%; stretches Au–S"}, {"frequency_cm-1": 352, "symmetry": "A1", "area_percent_of_strongest": 40, "kinetic_energy_and_motion": "S 98%; stretches Au–S and Cu–S"}], "optical_modes_by_where_symmetry_allows_them": {"Raman": "3A2", "Raman and infrared": "6A1 + 6B1 + 6B2"}, "mean_electronic_permittivity": 7.58}, "ground_state": {"method": "r²SCAN", "program": "dft", "energy_above_hull_meV_per_atom": 51, "magnetic_order": "none"}, "notes_on_the_results": {"notes": ["Its lines under 50 cm⁻¹ aren't counted among the strongest, in the shares or in the efficiencies. They lie close to the laser's own line, and their areas go nearly as the inverse square of an unsure frequency. As calculated, and in percent of the strongest line above 50 cm⁻¹, the area is under 1 at 46 cm⁻¹.", "The line at 300 cm⁻¹ is 97% as strong as the strongest, so a small error could make them change places.", "In the vibration at 55 cm⁻¹, with the largest move of an atom taken as 0.1 Å, the first-order changes of length include −0.01 to +0.03 Å for Cu–S (2.26 to 2.34 Å long, and changing most at 2.34).", "For the three strongest lines above 50 cm⁻¹, the sites with at least 15% of the kinetic energy are: Au (61%) and Cu (23%) in the A1 line at 55 cm⁻¹; S1 (78%) and S2 (19%) in the A1 line at 300 cm⁻¹; S1 (50%), Cu (33%) and In (16%) in the B2 line at 221 cm⁻¹. An element's sites are numbered in the structure's order.", "With a least direct gap of only 0.96 eV in r²SCAN, the Raman strengths are rough, and in our test a gap of 1.2 eV gave ZnO the wrong strongest line. They grow fast as a gap narrows, so any error in the gap shows in them, and a laser of 2.33 eV that is near the real gap, or above it, gives other strengths, by resonance."]}, "run_times": {"this_property": ["r²SCAN DFPT Γ-point phonons, permittivity and Born charges with their ground state (8 atoms, 128 k-points, 432-point k-mesh for the density and further k-points of its own for the field's response): 2.1 min on 16 vCPUs (Intel Xeon).", "r²SCAN DFPT Raman tensors and χ⁽²⁾ with their ground state (8 atoms, 4×4×4 k-mesh, 9×9×9 k-mesh for the density and further k-points of its own for the field's response): 7.4 min on 16 vCPUs (Intel Xeon).", "Together these used 2.5 vCPU-hours."]}}